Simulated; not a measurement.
{"formula": "Bi2CoRuO8", "space_group": "Cmmm", "property": "band gap and magnetic moments under pressure", "method": {"name": "r²SCAN+U (U = 2.3 eV on Co), from cells of slightly less and more volume with the shape and atoms relaxed, at 0 K", "program": "dft", "known_error": "In our tests of r²SCAN on nine mostly stiff crystals without moments, the gap's dE/d ln V was on average 1.0 eV from the measured one and its dE/dP 7 meV per GPa, though a soft crystal's error per GPa can be many times that, and those tests say nothing of a magnet's slopes."}, "notes": ["The slopes leave out spin–orbit coupling, which can change them.", "The remaining notes are on the crystal's structure and ground state.", "The magnetic orders were compared without spin–orbit coupling, which is strong on Ru, and can change which is lowest.", "r²SCAN+U can choose the wrong magnetic order, or give one to a crystal that really has none."], "caution": "Some of these results are doubtful; see the notes after them.", "structure": {"cell": {"a": 6.673, "b": 6.637, "c": 6.667}, "sites": [["Bi", "4k", 0, 0, 0.247], ["Co", "2b", 0.5, 0, 0], ["Ru", "2c", 0.5, 0, 0.5], ["O", "4g", 0.2044, 0, 0], ["O", "4h", 0.2072, 0, 0.5], ["O", "8n", 0, 0.3181, 0.2653]], "relaxed_in": "r²SCAN+U (U = 2.3 eV on Co)", "starting_structure": "a calculated one from the Alexandria database"}, "values": {"gap_slope_with_pressure_meV_per_GPa": null, "gap_slope_with_log_volume_eV": null, "least_direct_gap_slope_with_log_volume_eV": -3.1, "log_moment_slope_with_log_volume": 0.75, "hydrostatic_bulk_modulus_GPa": 154}, "ground_state": {"method": "r²SCAN+U", "program": "dft", "energy_above_hull_meV_per_atom": 76, "band_gap_eV": 0.09, "band_gap_with_spin_orbit_eV": 0.11, "magnetic_order": "antiferromagnetic"}, "notes_on_the_results": {"notes": ["With 1% less and more volume (steps of 0.01 in ln V), and the shape and atoms relaxed, in the same magnetic order, the pressure changes by +1.59 and −1.50 GPa, which is a bulk modulus of 154 GPa. Each 1% of volume changes a by 0.38%, b by 0.44% and c by 0.19%.", "The r²SCAN+U gap changes by +3 meV when squeezed and by −8 meV when stretched. Those make no single slope, as the top of the valence bands moves to another k-point when stretched. The squeezed side alone gives a dE/d ln V of −0.35 eV and the stretched side −0.82, and neither counts as a result.", "The least direct gap changes by +31 meV when squeezed and by −31 meV when stretched, so its dE/d ln V is −3.10 eV and its dE/dP is 20.1 meV per GPa.", "The integral of the spin density's size, which is 0.43 μB per atom, changes by −0.74% when squeezed and by +0.77% when stretched, so d ln m/d ln V is 0.75.", "The remaining notes are on the crystal's structure and ground state.", "In its magnetic order, a distortion shifts atoms by up to 0.03 Å, which is averaged out in the structure that is given.", "The crystal has moments on Ru, which has no U, and in our tests on such compounds so narrow a gap in r²SCAN+U was typically a seventh of HSE06's."]}, "run_times": {"this_property": ["r²SCAN+U relaxation in a fixed cell, 7 runs (24 atoms, 120 k-points, spin-polarised): from 29 s (2 steps) to 2.7 min (5 steps) on 16 vCPUs, summing to 7.7 min.", "r²SCAN+U single point with band energies, 3 runs (24 atoms, 120 k-points, spin-polarised): from 43 s (bands at 121 k-points) to 75 s (bands at 229 k-points) on 16 vCPUs (Intel Xeon), summing to 2.9 min.", "Together these used 2.8 vCPU-hours."]}}